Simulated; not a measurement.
{"film": "amorphous In–Ga–Zn oxide (In:Ga:Zn = 2:1:3)", "defect": "an oxygen vacancy", "method": "Plane-wave PAW DFT in VASP 6.6.1, with the potentials In_d, Ga_d_GW, Zn, O and H, at 450 eV, in a periodic amorphous cell of about 72 metal atoms, made self-consistent at the one k-point (¼, ¼, ¼). Each run begins with a rough one in PBEsol, which in a charged cell gives a BRMIX warning, as it starts from neutral atoms. Every run is a single point at a structure that r²SCAN relaxed in our DFT code, in a cell that a learned potential had quenched. A defect's structure is a minimum from a search about one site. It needn't be the lowest there, nor its charge the stable one. The cell has one defect for about 100 O, and a uniform background cancels any charge. Its O are matched to the perfect film's by the least movement, which also names any vacant site, and a distance from the defect is from the nearest of that site and its H. r²SCAN and LAK are meta-GGAs, and HSE06 is a screened hybrid. A quadrupole coupling, as NMR sees it, is C_Q = eQV_zz/h, where V_zz is the largest principal value in size of the electric field gradient at the nucleus, with the atoms at rest and no spin. η is that tensor's asymmetry, from 0 to 1, and near 1 the sign of C_Q means little. Q is 2.85783 for ²H, −25.58 for ¹⁷O, 772 for ¹¹⁵In, 107 for ⁷¹Ga and 122 for ⁶⁷Zn, in mb (Pyykkö, Mol. Phys. 116, 1328, 2018), the last good to 8%. The cores are frozen, so their polarisation is left out. The atoms described are any H, any hydroxyl's O, the nearest metal to any H on metal and, where electrons are trapped, the nearby metal or pair of metals whose spheres gain most s electrons in r²SCAN. Beside an H, those must also match the metals that hold the electrons in our DFT code. If that leaves no O or no metal, the most changed one is added, which is that within 4 Å whose 1s level the defect moves most, up or down. In, Ga and Zn count as bonded to O within 2.65, 2.35 and 2.5 Å, and to H within 2.45, 2.2 and 2.25, and H to O within 1.3.", "film's_making": "The film is modelled by 7 cubic, periodic and stoichiometric cells of 162 atoms, with no surface and no hydrogen of their own. A learned potential cooled each from a melt, at 10 K/ps from 1,900 to 700 K, at no pressure. 3 more of this film's cells were dropped for beginning to crystallise. r²SCAN relaxed the cells to zero pressure, though a cube keeps a shear stress of about 1 GPa, and aged them: it put a vacancy (neutral, and +2) or a proton at each O, or a hydride beside each metal atom, relaxed, undid that and relaxed again, and kept any form that was over 0.04 eV lower with no O–O or metal–metal bond. A wider search can still find lower ones. A sputtered or ALD film isn't made so, and its structure may differ.", "known_errors": "Against PySCF's r²SCAN with all electrons in 11 small molecules, the gradients at In, Ga and Zn were on average 10 to 12% too small with the usual potentials, and 2 to 4% with semicore ones, which free the next s and p shells. With either they were about 4% too small at O, and 3% too large at H. In four cells of amorphous InGaZnO₄, semicore potentials raised In's by 10%, Ga's by 9% and Zn's by 4%. No value here is corrected for that. In five defects' cells with the usual potentials, a cutoff of 600 eV or four k-points moved an element's in r²SCAN by under 1% on average. No larger cell was tried, and no second code has repeated a film.", "lab_check": "Against seven measured couplings of Zn, Ga and O in crystalline oxides and hydroxides, r²SCAN's median miss was 20%, which misses our bar of 15%, LAK's 20% and HSE06's 18%. r²SCAN's were 20 to 26% too small at three Ga, 43% at the one Zn, and up to 17% too large at three O. With semicore potentials, which we tried afterwards, its median miss was 18%. We found none at In or H, or in a film.", "series": "Quadrupole couplings: oxygen vacancies in amorphous In–Ga–Zn oxide (In:Ga:Zn = 2:1:3)", "cell": {"name": "cell 6, site 136", "atoms_with_no_defect": "In24 Ga12 Zn36 O90", "side_Å": 12.56, "film's_density_g/cm³": 6.06}, "charge": "+2", "metals_about_the_vacant_site_in_the_perfect_film": "In3Ga", "atoms_within_4_Å_of_the_defect_or_described_below,_by_their_numbers_in_this_cell,_xyz_in_Å": "the vacant site: 0.00 0.00 0.00; O 95: -0.53 -1.74 -1.25; In 2: -0.44 -0.58 2.09; In 4: -2.15 -0.35 -0.81; O 131: 1.57 0.15 1.71; O 124: 1.29 0.66 -1.95; In 0: 0.91 2.08 0.98; O 74: -0.88 1.43 1.98; Ga 24: 0.97 -1.12 -2.15; O 137: -0.14 2.63 -0.71; O 147: -2.26 -1.27 1.22; O 75: 0.51 -2.43 1.62; O 91: -1.44 0.49 -2.63; Ga 26: -0.18 1.87 -2.43; O 76: -2.89 1.44 0.02; In 18: 2.50 -1.75 1.35; O 133: 2.39 -2.12 -1.39; Zn 50: 3.04 1.32 -1.39; O 100: 2.96 2.12 0.37; In 8: -0.95 -3.71 -0.96; In 19: -2.03 3.41 -0.23", "nuclei": [{"nucleus": "¹⁷O of atom 95", "is": "the most changed O within 4 Å", "neighbours_(and_how_many_O_each_metal_has)": "Ga at 1.85 Å (4 O), In at 2.03 Å (4 O), In at 2.18 Å (5 O)", "from_the_defect_Å": 2.21, "in_the_perfect_film": "Ga at 1.84 Å (4 O), In at 2.01 Å (4 O), In at 2.31 Å (6 O)", "moved_from_there_Å": 0.5, "in_the_perfect_film_in_r²SCAN": {"C_Q_MHz": -4.92, "η": 0.98}, "C_Q_MHz": {"r²SCAN": 6.19, "LAK": 5.82, "HSE06": 6.43}, "η": {"r²SCAN": 0.37, "LAK": 0.38, "HSE06": 0.38}}, {"nucleus": "¹¹⁵In of atom 4", "is": "the most changed metal within 4 Å", "neighbours": "O at 2.05, 2.11, 2.13, 2.18 and 2.23 Å; nearest metal Zn at 3.22 Å", "from_the_defect_Å": 2.33, "in_the_perfect_film": "O at 2.06, 2.17, 2.19, 2.21, 2.29 and 2.31 Å; nearest metal Ga at 3.00 Å", "moved_from_there_Å": 0.12, "in_the_perfect_film_in_r²SCAN": {"C_Q_MHz": -164, "η": 0.36}, "C_Q_MHz": {"r²SCAN": 188, "LAK": 187, "HSE06": 200}, "η": {"r²SCAN": 0.35, "LAK": 0.34, "HSE06": 0.34}}], "other_atoms_within_4_Å": {"columns": "the atom (and its neighbours), its distance from the defect in Å, C_Q in MHz in the perfect film in r²SCAN, the same here in r²SCAN, LAK and HSE06, and η here in r²SCAN", "rows": ["In 2 (5 O, was 6 O) 2.21 177 220 218 234 0.46", "O 131 (In3Zn, was In3Zn2) 2.33 -2.40 -2.24 -2.02 -2.44 0.95", "O 124 (Ga2Zn) 2.43 4.02 4.57 4.25 4.78 0.57", "In 0 (5 O, was 6 O) 2.47 -102 121 119 126 0.64", "O 74 (In3, was In3Zn) 2.60 -2.68 4.67 4.31 4.98 0.56", "Ga 24 (4 O) 2.61 -21.3 -11.9 -12.0 -12.4 0.55", "O 137 (In2Ga) 2.73 5.18 4.83 4.45 5.11 0.56", "O 147 (In3Zn) 2.86 3.44 4.42 4.20 4.60 0.07", "O 75 (In3) 2.97 5.21 5.21 4.79 5.51 0.46", "O 91 (In2Ga) 3.04 4.94 5.01 4.74 5.23 0.19", "Ga 26 (5 O) 3.07 -7.9 6.1 6.4 6.4 0.62", "O 76 (In4) 3.23 1.56 3.00 2.78 3.19 0.91", "In 18 (5 O, was 6 O) 3.34 145 -197 -195 -211 0.96", "O 133 (Ga2Zn, was InGa2Zn) 3.49 -4.22 -3.93 -3.76 -4.07 0.81", "Zn 50 (4 O) 3.59 -19.3 16.4 16.7 16.7 0.93", "O 100 (In2Zn2) 3.66 3.32 2.95 -2.81 3.11 0.97", "In 8 (4 O) 3.95 346 273 269 291 0.61", "In 19 (6 O) 3.98 183 198 197 206 0.39"]}, "run_times": ["r²SCAN ground state, with core levels and field gradients, in VASP, 2 runs (161 to 162 atoms): 612 to 776 s each on 16 vCPUs (AMD EPYC, Intel Xeon).", "LAK ground state, with core levels and field gradients, in VASP (161 atoms): 943 s on 16 vCPUs (AMD EPYC).", "HSE06 ground state, with core levels and field gradients, in VASP (161 atoms): 4,071 s on 16 vCPUs (AMD EPYC)."]}